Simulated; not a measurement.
{"formula": "Y6AuIn5", "space_group": "Cmmm", "property": "Bader charges", "method": {"name": "r²SCAN, with Bader's analysis of the density", "program": "our DFT code", "known_error": "In our tests on over 100 crystals, our DFT code's and VASP's mean charges of an element differed by 0.01 e in the median, and by about 0.3 e at most, in perchlorates, where our DFT code's match a calculation with all the electrons."}, "notes": ["Sites are numbered by element in the order of the structure's list, and are given only where an element's atoms differ by 0.05 e or more.", "A Bader charge is not an oxidation state: in a salt it's usually smaller, and in an alloy it also counts how the atoms share the space.", "Our own script averages the atoms' charges, and gives any maximum of the density on a bond between two like atoms of a non-metal or metalloid to those atoms.", "Electrons between the atoms, as in an electride, count as an atom's unless the density has a maximum there.", "The values leave out spin–orbit coupling."], "structure": {"cell": {"a": 5.259, "b": 15.793, "c": 7.51}, "sites": [["Y", "4k", 0, 0, 0.2416], ["Y", "8n", 0, 0.3377, 0.2463], ["Au", "2b", 0.5, 0, 0], ["In", "2c", 0.5, 0, 0.5], ["In", "4i", 0, 0.1678, 0], ["In", "4j", 0, 0.1685, 0.5]], "relaxed_in": "r²SCAN", "starting_structure": "a calculated one from the Alexandria database"}, "values": {"mean_charges_e": {"Y": 1.49, "Au": -1.83, "In": -1.42}, "charges_of_unlike_sites_e": {"In1": -1.47, "In2": -1.42, "In3": -1.4}, "mean_basin_volumes_Å3": {"Y": 18.0, "Au": 33.2, "In": 34.2}}, "ground_state": {"method": "r²SCAN", "program": "our DFT code", "energy_above_hull_meV_per_atom": 43, "magnetic_order": "none"}, "run_times": {"this_property": ["Our DFT code, r²SCAN single point with Bader charges (12 atoms, 320 k-points): 15 s on 16 vCPUs (AMD EPYC)."]}}